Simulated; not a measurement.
{"formula": "Gd3ONS2", "space_group": "C2/m", "property": "altermagnetism and spin splitting", "method": {"name": "r²SCAN", "program": "dft", "known_error": "Its classing of a given order agreed with a second analysis for all 137 antiferromagnets in our tests, so it is as sure as the calculated order and structure."}, "notes": ["These values belong to the calculated collinear order, which may well not be the real one, and another order would have others.", "The remaining notes are on the crystal's structure and ground state.", "The gap in r²SCAN is typically 20 to 30% too narrow, by our tests.", "r²SCAN can choose the wrong magnetic order, or give one to a crystal that really has none."], "caution": "The crystal's structure or ground state is in some doubt; see the notes after the results.", "structure": {"cell": {"a": 15.258, "b": 3.878, "c": 9.627, "beta": 99.11}, "sites": [["Gd", "4i", 0.0504, 0, 0.2655], ["Gd", "4i", 0.1982, 0, 0.6714], ["Gd", "4i", 0.3878, 0, 0.0533], ["O", "4i", 0.4619, 0, 0.8599], ["N", "4i", 0.097, 0, 0.8068], ["S", "4i", 0.2138, 0, 0.1527], ["S", "4i", 0.3662, 0, 0.5278]], "relaxed_in": "r²SCAN", "starting_structure": "a calculated one, made by putting other elements into a structure from the Materials Project or the Crystallography Open Database and relaxing it with the learned potential PET-OMat"}, "values": {"is_altermagnet": false, "largest_spin_moment_within_a_sphere_μB": 6.87}, "ground_state": {"method": "r²SCAN", "program": "dft", "energy_above_hull_meV_per_atom": 5, "magnetic_order": "antiferromagnetic", "kind_of_order_is_decided_in_this_method": false}, "notes_on_the_results": {"notes": ["In the calculated order, spins are opposed in all of the Gd1–Gd3 pairs at 3.53 Å and in all of the Gd2–Gd3 pairs at 3.69 Å. An element's sites are numbered as they come in the structure. The real crystal's pattern can be another.", "It isn't an altermagnet, since a translation takes one spin's atoms to the other's, which makes the two spins' bands the same at every k-point. None of the orders that were searched is one.", "The remaining notes are on the crystal's structure and ground state.", "The magnetic order is undecided, since the lowest states are too close to rank with confidence."]}}